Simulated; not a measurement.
{"material": "Pt(111) on Al₂O₃(01−12) (corundum structure)", "family": "metal films on oxides and halides", "design": {"metal": "Pt(111)", "substrate": "Al2O3(01-12)"}, "interface": "Pt(111) on Al₂O₃(01−12) (corundum structure)", "metal_structure": "fcc", "model": "A clean film on a clean face, at 0 K. It is strained to a common cell with at least six of its atoms to a layer, and never to a smaller one or a multiple of that, even where the two lattices match, so it usually meets the face at many different sites. The work of adhesion is the work to part them, or twice the metal's surface energy if that is less. The contact angle follows from it by the Young–Dupré equation.", "method": "r²SCAN+rVV10 with PAW at 450 eV, in the DFT code. The learned potential PET-MAD searched for the face's reconstruction and the film's placing, and DFT relaxed the lowest that it found, with the ceramic's lower half held and the film's outer layers rigid. There is no dipole correction. Each material's crystal and surface energy, and an insulator's band edges, were calculated once beforehand, and aren't among this design's timed runs.", "check_against_measurements": {"summary": "The work of adhesion was compared with published wetting, mostly read at second hand (Harding 1970, Ogino 1973, Li 1992, Gladkikh 2015, and others). Nearly all is of liquid drops, whose works were divided by 0.78, the median ratio of the liquids' measured tensions to the calculated surface energies. On 46 pairs, changes were 0.73 J/m² off, against 0.84 for predicting none, but changes of substrate alone were no better than predicting none, and Fe, Co and Ni on silica came out about 1 J/m² too low. So the least change is supported only for a change of metal. A single contact angle, fitted to all pairs, does better, at 0.60. Pairs that reacted in the laboratory were left out, though some are allowed here, such as Ti on MgO. The angle was not scored, and the height and the barrier are unchecked. Three pairs that were found later, on Y₂O₃ and BaTiO₃, were missed by 0.4 to 0.6 J/m², and leave those figures nearly as they are. Only 16 of the listed crystals were compared, so the rest are unchecked, as are films of Sb, Bi and compounds.", "properties": {"work of adhesion": {"bar": "missed, with an error in a change of 0.73 J/m² where at most 0.45 was allowed, and 73% of signs right where 80% were needed", "least_change_taken_as_resolved": "0.8 J/m²"}}, "failed": {"a work of adhesion's change between two substrates": "an error in a change of 0.68 J/m², against a bar of 0.45 and 0.60 for predicting no change"}}, "known_limit": "The work to part is the strained film's, while the metal's surface energy is the unstrained one. The contact angle, the cap on the work of adhesion and any interface energy therefore mix the two, and may be biased where the strain changes the film's area by over 5%, as it does in this cell. The size of that bias wasn't calculated.", "work_of_adhesion_J_per_m2": 1.58, "work_to_part_J_per_m2": 1.58, "work_to_part_before_sides_relax_J_per_m2": 2.12, "work_to_part_by_PET_MAD_J_per_m2": 1.03, "contact_angle_degrees": 104, "metal_surface_energy_J_per_m2": 2.1, "ceramic_surface_energy_mean_of_both_faces_J_per_m2": 2.17, "first_layer_above_highest_ceramic_atom_angstrom": 2.11, "first_layer_to_nearest_ceramic_atom": {"Pt–O": {"least_angstrom": 2.14, "mean_angstrom": 2.55}, "Pt–Al": {"least_angstrom": 2.55, "mean_angstrom": 2.8}}, "in_the_top_angstrom_of_a_cell_of_the_bare_face": "4 O and 2 Al", "area_angstrom2": 73.0, "film_principal_strains": [0.065, 0.0271], "angle_as_laid_between_film_shortest_in_plane_bond_and_face_shortest_repeat_degrees": 0.0, "k_mesh": [5, 2, 1], "electron_barrier_with_HSE06_edges_eV": 4.66, "ceramic_HSE06_gap_on_its_mesh_eV": 8.16, "barrier_range_over_the_middle_atoms_eV": 0.2, "barrier_definition": "The bulk's HSE06 conduction edge, lined up on the electrostatic potential at the slab's middle atoms, less the slab's r²SCAN+rVV10 Fermi level. The range is the span of those atoms' line-ups. That span is between single sites of a thin, relaxed slab, and isn't the mean's error. In 173 test designs the innermost atoms alone moved the mean by at most about 0.25 eV.", "bulk_HSE06_and_r2SCAN_edges_seconds_on_16_CPUs": 27, "structure_relaxed_by_PET_MAD": {"cell_angstrom": [[0.0, 5.12, 0.0], [-14.256, 0.0, 0.0], [0.0, 0.0, 28.734]], "elements": ["O", "O", "O", "O", "O", "O", "Al", "Al", "Al", "Al", "Al", "Al", "O", "O", "O", "O", "O", "O", "Al", "Al", "Al", "Al", "Al", "Al", "O", "O", "O", "O", "O", "O", "O", "O", "O", "O", "O", "O", "Al", "Al", "Al", "Al", "Al", "Al", "O", "O", "O", "O", "O", "O", "Al", "Al", "Al", "Al", "Al", "Al", "O", "O", "O", "O", "O", "O", "O", "O", "O", "O", "O", "O", "Al", "Al", "Al", "Al", "Al", "Al", "O", "O", "O", "O", "O", "O", "Al", "Al", "Al", "Al", "Al", "Al", "O", "O", "O", "O", "O", "O", "Pt", "Pt", "Pt", "Pt", "Pt", "Pt", "Pt", "Pt", "Pt", "Pt", "Pt", "Pt", "Pt", "Pt", "Pt", "Pt", "Pt", "Pt", "Pt", "Pt", "Pt", "Pt", "Pt", "Pt", "Pt", "Pt", "Pt", "Pt", "Pt", "Pt", "Pt", "Pt", "Pt", "Pt", "Pt", "Pt", "Pt", "Pt", "Pt", "Pt"], "positions_angstrom": [[-7.894, 4.013, 5.5], [-3.142, 4.013, 5.5], [-12.646, 4.013, 5.5], [-8.739, 1.453, 5.5], [-3.987, 1.453, 5.5], [-13.491, 1.453, 5.5], [-7.263, 0.559, 5.905], [-2.511, 0.559, 5.905], [-12.015, 0.559, 5.905], [-9.37, 3.12, 5.905], [-4.618, 3.12, 5.905], [-14.122, 3.12, 5.905], [-5.682, 4.595, 6.42], [-0.93, 4.595, 6.42], [-10.434, 4.595, 6.42], [-6.199, 2.035, 6.42], [-1.447, 2.035, 6.42], [-10.951, 2.035, 6.42], [-7.113, 3.477, 7.186], [-2.361, 3.477, 7.186], [-11.865, 3.477, 7.186], [-9.52, 0.916, 7.186], [-4.768, 0.916, 7.186], [-0.016, 0.916, 7.186], [-7.862, 0.176, 7.635], [-3.11, 0.176, 7.635], [-12.614, 0.176, 7.635], [-8.772, 2.736, 7.635], [-4.019, 2.736, 7.635], [-13.524, 2.736, 7.635], [-5.49, 1.002, 8.912], [-0.738, 1.002, 8.912], [-10.242, 1.002, 8.912], [-6.391, 3.562, 8.912], [-1.639, 3.562, 8.912], [-11.143, 3.562, 8.912], [-9.502, 2.791, 9.304], [-4.75, 2.791, 9.304], [-14.254, 2.791, 9.304], [-7.13, 0.23, 9.304], [-2.378, 0.23, 9.304], [-11.882, 0.23, 9.304], [-8.048, 1.672, 9.998], [-3.296, 1.672, 9.998], [-12.8, 1.672, 9.998], [-8.584, 4.233, 9.998], [-3.832, 4.233, 9.998], [-13.336, 4.233, 9.998], [-9.502, 0.554, 10.689], [-4.745, 0.556, 10.717], [-14.258, 0.555, 10.704], [-7.127, 3.116, 10.704], [-2.384, 3.116, 10.718], [-11.883, 3.114, 10.689], [-5.481, 2.346, 11.087], [-0.738, 2.346, 11.08], [-10.234, 2.35, 11.054], [-6.391, 4.905, 11.08], [-1.647, 4.905, 11.087], [-11.151, 4.91, 11.054], [-7.842, 3.194, 12.402], [-3.093, 3.184, 12.428], [-12.609, 3.191, 12.374], [-8.777, 0.631, 12.374], [-4.035, 0.625, 12.427], [-13.544, 0.635, 12.403], [-7.141, 4.992, 12.787], [-2.37, 4.992, 12.808], [-11.896, 5.001, 12.749], [-9.492, 2.441, 12.75], [-4.76, 2.432, 12.808], [0.009, 2.433, 12.788], [-5.713, 3.857, 13.573], [-0.911, 3.858, 13.574], [-10.424, 3.873, 13.472], [-6.22, 1.297, 13.572], [-1.417, 1.297, 13.574], [-10.962, 1.313, 13.471], [-7.205, 2.775, 14.233], [-2.374, 2.768, 14.246], [-11.86, 2.803, 14.145], [-9.526, 0.243, 14.144], [-4.758, 0.208, 14.242], [-14.182, 0.214, 14.233], [-7.982, 4.481, 14.511], [-3.149, 4.478, 14.519], [-12.568, 4.496, 14.472], [-8.818, 1.935, 14.472], [-3.984, 1.917, 14.518], [-13.404, 1.921, 14.512], [-14.355, 9.875, 16.743], [-12.996, 7.205, 16.634], [-17.1, 9.787, 16.636], [-15.768, 7.288, 16.668], [-19.893, 9.846, 16.668], [-18.552, 7.22, 16.635], [-22.671, 9.754, 16.635], [-21.296, 7.313, 16.742], [-25.604, 9.508, 16.498], [-24.31, 6.949, 16.494], [-14.266, 6.369, 18.887], [-12.82, 8.879, 18.815], [-17.114, 6.297, 18.842], [-15.724, 8.913, 18.86], [-19.931, 6.351, 18.86], [-18.544, 8.857, 18.84], [-22.837, 6.322, 18.814], [-21.393, 8.926, 18.886], [-25.656, 6.339, 18.707], [-24.257, 8.901, 18.711], [-14.264, 8.018, 20.968], [-12.838, 5.457, 20.968], [-17.115, 8.018, 20.968], [-15.69, 5.457, 20.968], [-19.967, 8.018, 20.968], [-18.541, 5.457, 20.968], [-22.818, 8.018, 20.968], [-21.392, 5.457, 20.968], [-25.669, 8.018, 20.968], [-24.244, 5.457, 20.968], [-14.264, 9.724, 23.234], [-12.838, 7.164, 23.234], [-17.115, 9.724, 23.234], [-15.69, 7.164, 23.234], [-19.967, 9.724, 23.234], [-18.541, 7.164, 23.234], [-22.818, 9.724, 23.234], [-21.392, 7.164, 23.234], [-25.669, 9.724, 23.234], [-24.244, 7.164, 23.234]]}, "structure_relaxed_by_DFT": {"cell_angstrom": [[0.0, 5.12, 0.0], [-14.256, 0.0, 0.0], [0.0, 0.0, 28.734]], "elements": ["O", "O", "O", "O", "O", "O", "Al", "Al", "Al", "Al", "Al", "Al", "O", "O", "O", "O", "O", "O", "Al", "Al", "Al", "Al", "Al", "Al", "O", "O", "O", "O", "O", "O", "O", "O", "O", "O", "O", "O", "Al", "Al", "Al", "Al", "Al", "Al", "O", "O", "O", "O", "O", "O", "Al", "Al", "Al", "Al", "Al", "Al", "O", "O", "O", "O", "O", "O", "O", "O", "O", "O", "O", "O", "Al", "Al", "Al", "Al", "Al", "Al", "O", "O", "O", "O", "O", "O", "Al", "Al", "Al", "Al", "Al", "Al", "O", "O", "O", "O", "O", "O", "Pt", "Pt", "Pt", "Pt", "Pt", "Pt", "Pt", "Pt", "Pt", "Pt", "Pt", "Pt", "Pt", "Pt", "Pt", "Pt", "Pt", "Pt", "Pt", "Pt", "Pt", "Pt", "Pt", "Pt", "Pt", "Pt", "Pt", "Pt", "Pt", "Pt", "Pt", "Pt", "Pt", "Pt", "Pt", "Pt", "Pt", "Pt", "Pt", "Pt"], "positions_angstrom": [[-7.894, 4.013, 5.5], [-3.142, 4.013, 5.5], [-12.646, 4.013, 5.5], [-8.739, 1.453, 5.5], [-3.987, 1.453, 5.5], [-13.491, 1.453, 5.5], [-7.263, 0.559, 5.905], [-2.511, 0.559, 5.905], [-12.015, 0.559, 5.905], [-9.37, 3.12, 5.905], [-4.618, 3.12, 5.905], [-14.122, 3.12, 5.905], [-5.682, 4.595, 6.42], [-0.93, 4.595, 6.42], [-10.434, 4.595, 6.42], [-6.199, 2.035, 6.42], [-1.447, 2.035, 6.42], [-10.951, 2.035, 6.42], [-7.113, 3.477, 7.186], [-2.361, 3.477, 7.186], [-11.865, 3.477, 7.186], [-9.52, 0.916, 7.186], [-4.768, 0.916, 7.186], [-0.016, 0.916, 7.186], [-7.862, 0.176, 7.635], [-3.11, 0.176, 7.635], [-12.614, 0.176, 7.635], [-8.772, 2.736, 7.635], [-4.019, 2.736, 7.635], [-13.524, 2.736, 7.635], [-5.49, 1.002, 8.912], [-0.738, 1.002, 8.912], [-10.242, 1.002, 8.912], [-6.391, 3.562, 8.912], [-1.639, 3.562, 8.912], [-11.143, 3.562, 8.912], [-9.502, 2.791, 9.304], [-4.75, 2.791, 9.304], [-14.254, 2.791, 9.304], [-7.13, 0.23, 9.304], [-2.378, 0.23, 9.304], [-11.882, 0.23, 9.304], [-8.048, 1.672, 9.998], [-3.296, 1.672, 9.998], [-12.8, 1.672, 9.998], [-8.584, 4.233, 9.998], [-3.832, 4.233, 9.998], [-13.336, 4.233, 9.998], [-9.503, 0.552, 10.675], [-4.747, 0.554, 10.704], [-14.26, 0.553, 10.693], [-7.125, 3.113, 10.693], [-2.382, 3.114, 10.705], [-11.883, 3.113, 10.675], [-5.484, 2.343, 11.078], [-0.738, 2.342, 11.072], [-10.237, 2.348, 11.045], [-6.391, 4.902, 11.072], [-1.645, 4.903, 11.079], [-11.149, 4.908, 11.045], [-7.846, 3.188, 12.39], [-3.096, 3.18, 12.41], [-12.613, 3.189, 12.359], [-8.775, 0.629, 12.359], [-4.036, 0.62, 12.41], [-13.542, 0.627, 12.39], [-7.139, 4.981, 12.77], [-2.368, 4.986, 12.79], [-11.898, 4.993, 12.727], [-9.49, 2.434, 12.727], [-4.763, 2.426, 12.79], [0.008, 2.42, 12.771], [-5.716, 3.852, 13.547], [-0.903, 3.851, 13.542], [-10.425, 3.866, 13.439], [-6.229, 1.29, 13.542], [-1.417, 1.291, 13.546], [-10.964, 1.306, 13.438], [-7.21, 2.762, 14.221], [-2.376, 2.761, 14.212], [-11.86, 2.795, 14.101], [-9.529, 0.236, 14.1], [-4.757, 0.201, 14.211], [-14.18, 0.202, 14.221], [-7.996, 4.475, 14.482], [-3.142, 4.482, 14.488], [-12.55, 4.496, 14.462], [-8.839, 1.936, 14.461], [-3.992, 1.922, 14.488], [-13.394, 1.915, 14.481], [-14.389, 9.941, 16.718], [-13.036, 7.245, 16.583], [-17.116, 9.801, 16.597], [-15.769, 7.341, 16.638], [-19.883, 9.903, 16.637], [-18.538, 7.242, 16.596], [-22.613, 9.818, 16.582], [-21.269, 7.384, 16.719], [-25.59, 9.496, 16.441], [-24.326, 6.937, 16.441], [-14.264, 6.422, 18.822], [-12.823, 8.902, 18.735], [-17.128, 6.302, 18.778], [-15.731, 8.932, 18.806], [-19.927, 6.373, 18.805], [-18.528, 8.862, 18.777], [-22.836, 6.341, 18.734], [-21.393, 8.984, 18.823], [-25.66, 6.301, 18.636], [-24.255, 8.86, 18.636], [-14.265, 8.015, 20.863], [-12.839, 5.455, 20.863], [-17.116, 8.015, 20.863], [-15.69, 5.455, 20.863], [-19.967, 8.015, 20.863], [-18.542, 5.455, 20.863], [-22.819, 8.015, 20.863], [-21.393, 5.455, 20.863], [-25.67, 8.015, 20.863], [-24.244, 5.455, 20.863], [-14.265, 9.722, 23.13], [-12.839, 7.161, 23.13], [-17.116, 9.722, 23.13], [-15.69, 7.161, 23.13], [-19.967, 9.722, 23.13], [-18.542, 7.161, 23.13], [-22.819, 9.722, 23.13], [-21.393, 7.161, 23.13], [-25.67, 9.722, 23.13], [-24.244, 7.161, 23.13]]}, "run_times": ["search of a film's placings with PET-MAD (130 atoms): 86 s on 16 vCPUs (AMD EPYC).", "r²SCAN+rVV10 relaxation of a slab, 5 runs (40 to 130 atoms): 61 to 287 s each on 16 vCPUs (AMD EPYC, Intel Xeon).", "r²SCAN+rVV10 levels of a slab (130 atoms): 72 s on 16 vCPUs (AMD EPYC)."]}